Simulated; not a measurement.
{"formula": "SrFeTeO6", "space_group": "C2", "property": "surface energy and band edges", "of": {"face": "(1 1 0)", "terminations": ["Fe, with 2 O at 0.21 Å beneath it as cut", "SrO2, with Te at 1.46 Å beneath it as cut"]}, "method": {"name": "r²SCAN on a slab", "program": "dft"}, "notes": ["The cut breaks 7.3 Fe–O (1.88 to 2.09 Å) and 7.3 Sr–O (2.54 to 2.55 Å) bonds per nm², for the two new faces together.", "The slab's two sides differ, so its energy and stress are their means, and any pair of numbers is in the order of the terminations.", "The slab is bare and stoichiometric. A learned potential (PET-OMat) chose its cut and starting positions, from which r²SCAN relaxed it, with its middle held.", "The values leave out spin–orbit coupling.", "The remaining notes are on the crystal's structure and ground state.", "r²SCAN can choose the wrong magnetic order, or give one to a crystal that really has none."], "caution": "Some of these results are doubtful; see the notes after them.", "values": {"mean_surface_energy_J_per_m2": null, "ionisation_energy_eV": null, "electron_affinity_eV": null}, "structure": {"cell": {"a": 5.256, "b": 8.669, "c": 5.403, "beta": 91.94}, "sites": [["Sr", "2a", 0, 0, 0], ["Fe", "2b", 0, 0.6732, 0.5], ["Te", "2b", 0, 0.3341, 0.5], ["O", "4c", 0.1165, 0.5109, 0.6976], ["O", "4c", 0.1808, 0.1992, 0.7161], ["O", "4c", 0.1906, 0.8176, 0.6874]], "relaxed_in": "r²SCAN", "starting_structure": "a calculated one from the Open Quantum Materials Database", "slab": {"atoms": 54, "thickness_A": 27.0, "surface_cell": {"a": 5.07, "b": 5.4, "gamma": 91.0}}}, "ground_state": {"method": "r²SCAN", "program": "dft", "energy_above_hull_meV_per_atom": 0, "magnetic_order": "antiferromagnetic"}, "notes_on_the_results": {"notes": ["The slab, or the cell that it's set against, may not have kept the crystal's state of spins and orbitals, since the slab has under a quarter of that cell's gap. So its figures are unreliable, and none is given as a value.", "In r²SCAN+U (U = 2.5 eV on Fe) the crystal has a gap of 0.49 eV. Here it's relaxed and cut without the U, which our slabs keep only for closed shells, or for magnets with a clear gap. The slab's d or f electrons may still have settled in other orbitals than the crystal's, which isn't checked directly.", "The remaining notes are on the crystal's structure and ground state.", "Without a U, the gap in r²SCAN of a compound with moments on an open d shell can be several times too narrow."], "on_the_method": {"known_error": "None applies, since it gives no value."}}, "run_times": {"this_property": ["The learned potential PET-OMat, first guess at the structure, which DFT may not use (18 atoms): 10 s on 4 vCPUs (AMD EPYC).", "The learned potential PET-OMat, screening and relaxations of candidate slabs, 6 runs: from 86 s (at most 96 atoms, 1 face) to 9.0 min (at most 96 atoms, 13 faces) on 16 vCPUs (AMD EPYC), summing to 23 min.", "r²SCAN single point, 36 runs (spin-polarised): from 23 s (18 atoms, 144 k-points) to 45 min (108 atoms, 48 k-points, cell with vacuum) on 16 vCPUs, summing to 3.6 h.", "r²SCAN single point, 2 runs (18 atoms, 120 k-points, spin-polarised): 55 to 73 s each on 4 vCPUs (Intel Xeon 6975P-C).", "r²SCAN single point, 2 runs (spin-polarised): 3 s (18 atoms, 120 k-points) and 6 s (72 atoms, 12 k-points, cell with vacuum) on one H100 GPU.", "r²SCAN relaxation in a fixed cell, 9 runs (spin-polarised, cell with vacuum): from 82 s (72 atoms, 9 k-points, 5 steps) to 6.8 min (54 atoms, 56 k-points, 8 steps) on 16 vCPUs (AMD EPYC), summing to 41 min.", "r²SCAN single point with band energies, 4 runs (spin-polarised): from 19 s (18 atoms, 72 k-points, bands at 1 k-point) to 6.4 min (108 atoms, 12 k-points, bands at 17 k-points, cell with vacuum) on 16 vCPUs, summing to 18 min.", "r²SCAN single point with band energies (18 atoms, 32 k-points, bands at 1 k-point, spin-polarised): 23 s on 4 vCPUs (Intel Xeon).", "HSE06 single point with band energies (18 atoms, 32 k-points, bands at 3 k-points, spin-polarised): 63 s on 16 vCPUs (Intel Xeon).", "HSE06 single point, 3 runs (72 atoms, spin-polarised, cell with vacuum): from 4.1 min (4 k-points) to 16 min (6 k-points) on 16 vCPUs, summing to 27 min.", "HSE06 single point (36 atoms, 16 k-points, spin-polarised, cell with vacuum): 2.4 h on 16 vCPUs (AMD EPYC).", "Together these used 126 vCPU-hours and 9 s of an H100.", "These runs were for 9 cuts of its faces together."]}}